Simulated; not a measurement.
{"formula": "Na3In2(PO4)3", "space_group": "C2/c", "property": "Bader charges", "method": {"name": "r²SCAN, with Bader's analysis of the density", "program": "our DFT code", "known_error": "In our tests on over 100 crystals, our DFT code's and VASP's mean charges of an element differed by 0.01 e in the median, and by about 0.3 e at most, in perchlorates, where our DFT code's match a calculation with all the electrons."}, "notes": ["Sites are numbered by element in the order of the structure's list, and are given only where an element's atoms differ by 0.05 e or more.", "A Bader charge is not an oxidation state: in a salt it's usually smaller, and in an alloy it also counts how the atoms share the space.", "Our own script averages the atoms' charges, and gives any maximum of the density on a bond between two like atoms of a non-metal or metalloid to those atoms.", "The remaining notes are on the crystal's structure and ground state.", "The gap in r²SCAN is typically 20 to 30% too narrow, by our tests."], "caution": "The crystal's structure or ground state is in some doubt; see the notes after the results.", "structure": {"cell": {"a": 12.454, "b": 12.787, "c": 6.605, "beta": 114.15}, "sites": [["Na", "4a", 0, 0, 0], ["Na", "4e", 0, 0.2241, 0.25], ["Na", "4e", 0, 0.5171, 0.25], ["In", "8f", 0.2276, 0.3439, 0.1561], ["P", "4e", 0, 0.7738, 0.25], ["P", "8f", 0.2388, 0.3982, 0.634], ["O", "8f", 0.051, 0.2971, 0.9561], ["O", "8f", 0.0889, 0.1518, 0.7162], ["O", "8f", 0.1365, 0.0764, 0.3316], ["O", "8f", 0.1648, 0.4983, 0.6224], ["O", "8f", 0.1708, 0.3368, 0.4171], ["O", "8f", 0.2377, 0.3291, 0.8288]], "relaxed_in": "r²SCAN", "starting_structure": "a calculated one from the Materials Project"}, "values": {"mean_charges_e": {"Na": 0.9, "In": 2.09, "P": 3.87, "O": -1.54}, "charges_of_unlike_sites_e": {"O1": -1.55, "O2": -1.52, "O3": -1.59, "O4": -1.54, "O5": -1.53, "O6": -1.52}, "mean_basin_volumes_Å3": {"Na": 8.8, "In": 11.5, "P": 2.8, "O": 15.2}}, "ground_state": {"method": "r²SCAN", "program": "our DFT code", "energy_above_hull_meV_per_atom": 0, "magnetic_order": "none"}, "notes_on_the_results": {"notes": ["The remaining notes are on the crystal's structure and ground state.", "Learned potentials relaxed some other structures of this formula and put them higher, and DFT didn't calculate them, so one may still be lower."]}, "run_times": {"this_property": ["Our DFT code, r²SCAN single point with Bader charges (40 atoms, 90 k-points): 34 s on 16 vCPUs (AMD EPYC)."]}}